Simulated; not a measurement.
{"material": "Ir(001) on Ni₂Si(210) (Co₂Si structure)", "family": "metal films on ceramics with which they would react", "design": {"metal": "Ir(001)", "substrate": "Ni2Si(210)"}, "interface": "Ir(001) on Ni₂Si(210) (Co₂Si structure)", "metal_structure": "fcc", "model": "A clean film on a clean face, at 0 K. It is strained to a common cell with at least six of its atoms to a layer, and never to a smaller one or a multiple of that, even where the two lattices match, so it usually meets the face at many different sites. The work of adhesion is the work to part them, or twice the metal's surface energy if that is less. The contact angle follows from it by the Young–Dupré equation.", "method": "r²SCAN+rVV10 with PAW at 450 eV, in the DFT code. The learned potential PET-MAD searched for the face's reconstruction and the film's placing, and DFT relaxed the lowest that it found, with the ceramic's lower half held and the film's outer layers rigid. There is no dipole correction. Each material's crystal and surface energy, and an insulator's band edges, were calculated once beforehand, and aren't among this design's timed runs.", "check_against_measurements": {"summary": "This method failed its check. On 45 pairs that would react, changes in the work of adhesion were 1.3 J/m² from those of liquid drops, mostly read at second hand, where 0.45 was allowed and predicting none gives 0.94. Under half of the large changes had the right sign. The drops' works were divided by 0.78, for temperature. A real drop lies on the products of its reaction, while this film lies on the unreacted crystal. The angle was not scored, and the height and any barrier are unchecked.", "properties": {}}, "known_limit": "The work to part is the strained film's, while the metal's surface energy is the unstrained one. The contact angle, the cap on the work of adhesion and any interface energy therefore mix the two, and may be biased where the strain changes the film's area by over 5%, as it does in this cell. The size of that bias wasn't calculated.", "work_of_adhesion_J_per_m2": 5.07, "work_to_part_J_per_m2": 5.07, "work_to_part_before_sides_relax_J_per_m2": 5.47, "work_to_part_by_PET_MAD_J_per_m2": 4.14, "contact_angle_degrees": 65, "metal_surface_energy_J_per_m2": 3.55, "ceramic_surface_energy_mean_of_both_faces_J_per_m2": 2.19, "first_layer_above_highest_ceramic_atom_angstrom": 1.62, "first_layer_to_nearest_ceramic_atom": {"Ir–Si": {"least_angstrom": 2.27, "mean_angstrom": 2.58}, "Ir–Ni": {"least_angstrom": 2.41, "mean_angstrom": 2.54}}, "in_the_top_angstrom_of_a_cell_of_the_bare_face": "4 Si and 8 Ni", "area_angstrom2": 124.1, "film_principal_strains": [0.0442, 0.0104], "angle_as_laid_between_film_shortest_in_plane_bond_and_face_shortest_repeat_degrees": 37.3, "k_mesh": [3, 3, 1], "crystals": ["Ni₂Si is indexed in Pnma, with a = 4.908 Å, b = 3.693 Å, c = 6.997 Å, as DFT relaxed it. It started from the Crystallography Open Database's entry 2310985, which PET-MAD relaxed first."], "structure_relaxed_by_PET_MAD": {"cell_angstrom": [[-8.869, 6.997, 0.0], [-8.869, -6.997, 0.0], [0.0, 0.0, 27.374]], "elements": ["Si", "Si", "Si", "Si", "Ni", "Ni", "Ni", "Ni", "Ni", "Ni", "Ni", "Ni", "Ni", "Ni", "Ni", "Ni", "Ni", "Ni", "Ni", "Ni", "Si", "Si", "Si", "Si", "Si", "Si", "Si", "Si", "Ni", "Ni", "Ni", "Ni", "Ni", "Ni", "Ni", "Ni", "Ni", "Ni", "Ni", "Ni", "Ni", "Ni", "Ni", "Ni", "Si", "Si", "Si", "Si", "Si", "Si", "Si", "Si", "Ni", "Ni", "Ni", "Ni", "Ni", "Ni", "Ni", "Ni", "Ni", "Ni", "Ni", "Ni", "Ni", "Ni", "Ni", "Ni", "Si", "Si", "Si", "Si", "Si", "Si", "Si", "Si", "Ni", "Ni", "Ni", "Ni", "Ni", "Ni", "Ni", "Ni", "Ni", "Ni", "Ni", "Ni", "Ni", "Ni", "Ni", "Ni", "Si", "Si", "Si", "Si", "Si", "Si", "Si", "Si", "Ni", "Ni", "Ni", "Ni", "Ni", "Ni", "Ni", "Ni", "Ni", "Ni", "Ni", "Ni", "Ni", "Ni", "Ni", "Ni", "Si", "Si", "Si", "Si", "Ir", "Ir", "Ir", "Ir", "Ir", "Ir", "Ir", "Ir", "Ir", "Ir", "Ir", "Ir", "Ir", "Ir", "Ir", "Ir", "Ir", "Ir", "Ir", "Ir", "Ir", "Ir", "Ir", "Ir", "Ir", "Ir", "Ir", "Ir", "Ir", "Ir", "Ir", "Ir", "Ir", "Ir", "Ir", "Ir", "Ir", "Ir", "Ir", "Ir", "Ir", "Ir", "Ir", "Ir", "Ir", "Ir", "Ir", "Ir", "Ir", "Ir", "Ir", "Ir", "Ir", "Ir", "Ir", "Ir", "Ir", "Ir", "Ir", "Ir", "Ir", "Ir", "Ir", "Ir"], "positions_angstrom": [[-10.465, -2.66, 5.5], [-10.465, 4.337, 5.5], [-14.896, -0.834, 5.505], [-6.028, -0.834, 5.505], [-12.64, -1.402, 5.677], [-3.772, -1.402, 5.677], [-8.207, 4.902, 5.678], [-8.207, -2.094, 5.678], [-5.788, 3.937, 5.796], [-5.788, -3.06, 5.796], [-10.222, -0.432, 5.795], [-1.353, -0.432, 5.795], [-12.26, -3.896, 6.119], [-12.26, 3.1, 6.119], [-7.825, 0.4, 6.119], [-16.694, 0.4, 6.119], [-5.504, 1.392, 6.186], [-14.372, 1.392, 6.186], [-9.936, -4.884, 6.185], [-9.936, 2.112, 6.185], [-3.207, 0.841, 6.126], [-12.076, 0.841, 6.126], [-7.64, 2.659, 6.125], [-7.64, -4.338, 6.125], [-13.454, -2.676, 7.607], [-4.586, -2.676, 7.607], [-9.021, -0.822, 7.606], [-9.021, 6.175, 7.606], [-11.232, -2.039, 7.647], [-11.232, 4.958, 7.647], [-15.668, -1.458, 7.648], [-6.799, -1.458, 7.648], [-8.898, -3.11, 7.784], [-8.898, 3.887, 7.784], [-13.333, -0.388, 7.783], [-4.464, -0.388, 7.783], [-6.468, 3.054, 8.124], [-6.468, -3.942, 8.124], [-2.033, 0.445, 8.124], [-10.902, 0.445, 8.124], [-8.604, 1.446, 8.273], [-8.604, -5.551, 8.273], [-4.169, 2.053, 8.274], [-13.038, 2.053, 8.274], [-6.369, 0.784, 8.234], [-15.237, 0.784, 8.234], [-10.803, -4.281, 8.233], [-10.803, 2.716, 8.233], [-7.666, 4.295, 9.642], [-7.666, -2.701, 9.642], [-12.101, -0.797, 9.642], [-3.232, -0.797, 9.642], [-14.315, -2.051, 9.647], [-5.446, -2.051, 9.647], [-9.88, -1.447, 9.647], [-9.88, 5.55, 9.647], [-12.0, -3.079, 9.795], [-12.0, 3.918, 9.795], [-16.434, -0.419, 9.795], [-7.565, -0.419, 9.795], [-9.553, -3.915, 10.141], [-9.557, 3.063, 10.158], [-5.137, 0.423, 10.152], [-13.975, 0.424, 10.161], [-2.849, 1.453, 10.32], [-11.661, 1.475, 10.305], [-7.252, 2.038, 10.333], [-7.235, -4.973, 10.273], [-9.49, -6.221, 10.294], [-9.446, 0.784, 10.328], [-5.028, 2.712, 10.317], [-13.898, 2.722, 10.316], [-15.172, -0.789, 11.701], [-6.3, -0.77, 11.762], [-10.73, -2.692, 11.734], [-10.73, 4.29, 11.708], [-12.961, -1.485, 11.717], [-4.059, -1.456, 11.646], [-8.519, 4.967, 11.629], [-8.474, -1.969, 11.632], [-6.204, 3.926, 11.879], [-6.141, -3.03, 11.914], [-10.637, -0.418, 11.866], [-1.724, -0.438, 11.947], [-12.64, -3.902, 12.28], [-12.636, 3.107, 12.206], [-8.22, 0.407, 12.288], [-17.104, 0.398, 12.2], [-10.351, -4.973, 12.26], [-10.346, 2.068, 12.376], [-5.879, 1.468, 12.349], [-14.834, 1.431, 12.316], [-3.635, 0.782, 12.415], [-12.62, 0.756, 12.269], [-8.1, 2.726, 12.38], [-8.101, -4.241, 12.236], [-9.472, -0.756, 14.019], [-9.398, 6.299, 14.088], [-13.849, -2.719, 13.858], [-4.881, -2.793, 14.072], [-7.25, 5.497, 13.642], [-7.233, -1.557, 13.811], [-11.599, -1.922, 13.809], [-2.768, -1.955, 13.69], [-9.307, -2.988, 13.679], [-9.343, 4.049, 13.792], [-13.754, -0.469, 13.971], [-4.884, -0.534, 13.8], [-6.945, 3.191, 14.315], [-6.82, -4.006, 14.104], [-2.507, 0.436, 14.389], [-11.337, 0.517, 14.104], [-4.636, 1.945, 14.436], [-13.408, 1.935, 14.169], [-8.988, -5.344, 14.198], [-8.92, 1.567, 14.372], [-11.202, -4.13, 14.211], [-11.126, 2.877, 14.529], [-6.784, 0.614, 14.294], [-15.836, 0.644, 14.407], [-10.571, 1.324, 16.314], [-12.766, 3.086, 16.253], [-14.406, 0.886, 16.223], [-16.099, -1.316, 16.163], [-17.726, -3.543, 16.221], [-14.976, 4.772, 16.078], [-16.703, 2.58, 16.275], [-18.305, 0.382, 16.274], [-19.93, -1.768, 16.14], [-17.2, 6.553, 16.074], [-18.924, 4.373, 16.097], [-20.552, 2.14, 16.316], [-22.177, 0.004, 16.236], [-12.227, -0.843, 16.158], [-22.769, 3.925, 16.203], [-24.392, 1.719, 16.307], [-8.597, 1.482, 18.086], [-10.825, 3.293, 18.083], [-12.474, 1.072, 18.121], [-14.148, -1.101, 18.038], [-15.835, -3.259, 18.104], [-13.064, 5.026, 18.048], [-14.742, 2.84, 18.084], [-16.375, 0.644, 18.08], [-18.008, -1.576, 18.064], [-15.242, 6.72, 18.068], [-16.964, 4.589, 18.016], [-18.627, 2.429, 18.094], [-20.235, 0.15, 18.096], [-19.151, 6.291, 18.065], [-20.823, 4.157, 18.047], [-22.499, 1.951, 18.116], [-10.555, 1.298, 19.957], [-12.772, 3.047, 19.957], [-14.435, 0.861, 19.957], [-16.098, -1.326, 19.957], [-17.761, -3.512, 19.957], [-14.99, 4.796, 19.957], [-16.652, 2.61, 19.957], [-18.315, 0.424, 19.957], [-19.978, -1.763, 19.957], [-17.207, 6.546, 19.957], [-18.87, 4.359, 19.957], [-20.532, 2.173, 19.957], [-22.195, -0.014, 19.957], [-12.218, -0.888, 19.957], [-22.75, 3.922, 19.957], [-24.412, 1.735, 19.957], [-8.615, 1.517, 21.874], [-10.832, 3.266, 21.874], [-12.495, 1.08, 21.874], [-14.158, -1.107, 21.874], [-15.821, -3.293, 21.874], [-13.05, 5.015, 21.874], [-14.712, 2.829, 21.874], [-16.375, 0.642, 21.874], [-18.038, -1.544, 21.874], [-15.267, 6.764, 21.874], [-16.93, 4.578, 21.874], [-18.592, 2.391, 21.874], [-20.255, 0.205, 21.874], [-19.147, 6.327, 21.874], [-20.81, 4.14, 21.874], [-22.472, 1.954, 21.874]]}, "structure_relaxed_by_DFT": {"cell_angstrom": [[-8.869, 6.997, 0.0], [-8.869, -6.997, 0.0], [0.0, 0.0, 27.374]], "elements": ["Si", "Si", "Si", "Si", "Ni", "Ni", "Ni", "Ni", "Ni", "Ni", "Ni", "Ni", "Ni", "Ni", "Ni", "Ni", "Ni", "Ni", "Ni", "Ni", "Si", "Si", "Si", "Si", "Si", "Si", "Si", "Si", "Ni", "Ni", "Ni", "Ni", "Ni", "Ni", "Ni", "Ni", "Ni", "Ni", "Ni", "Ni", "Ni", "Ni", "Ni", "Ni", "Si", "Si", "Si", "Si", "Si", "Si", "Si", "Si", "Ni", "Ni", "Ni", "Ni", "Ni", "Ni", "Ni", "Ni", "Ni", "Ni", "Ni", "Ni", "Ni", "Ni", "Ni", "Ni", "Si", "Si", "Si", "Si", "Si", "Si", "Si", "Si", "Ni", "Ni", "Ni", "Ni", "Ni", "Ni", "Ni", "Ni", "Ni", "Ni", "Ni", "Ni", "Ni", "Ni", "Ni", "Ni", "Si", "Si", "Si", "Si", "Si", "Si", "Si", "Si", "Ni", "Ni", "Ni", "Ni", "Ni", "Ni", "Ni", "Ni", "Ni", "Ni", "Ni", "Ni", "Ni", "Ni", "Ni", "Ni", "Si", "Si", "Si", "Si", "Ir", "Ir", "Ir", "Ir", "Ir", "Ir", "Ir", "Ir", "Ir", "Ir", "Ir", "Ir", "Ir", "Ir", "Ir", "Ir", "Ir", "Ir", "Ir", "Ir", "Ir", "Ir", "Ir", "Ir", "Ir", "Ir", "Ir", "Ir", "Ir", "Ir", "Ir", "Ir", "Ir", "Ir", "Ir", "Ir", "Ir", "Ir", "Ir", "Ir", "Ir", "Ir", "Ir", "Ir", "Ir", "Ir", "Ir", "Ir", "Ir", "Ir", "Ir", "Ir", "Ir", "Ir", "Ir", "Ir", "Ir", "Ir", "Ir", "Ir", "Ir", "Ir", "Ir", "Ir"], "positions_angstrom": [[-10.465, -2.66, 5.5], [-10.465, 4.337, 5.5], [-14.896, -0.834, 5.505], [-6.028, -0.834, 5.505], [-12.64, -1.402, 5.677], [-3.772, -1.402, 5.677], [-8.207, 4.902, 5.678], [-8.207, -2.094, 5.678], [-5.788, 3.937, 5.796], [-5.788, -3.06, 5.796], [-10.222, -0.432, 5.795], [-1.353, -0.432, 5.795], [-12.26, -3.896, 6.119], [-12.26, 3.1, 6.119], [-7.825, 0.4, 6.119], [-16.694, 0.4, 6.119], [-5.504, 1.392, 6.186], [-14.372, 1.392, 6.186], [-9.936, -4.884, 6.185], [-9.936, 2.112, 6.185], [-3.207, 0.841, 6.126], [-12.076, 0.841, 6.126], [-7.64, 2.659, 6.125], [-7.64, -4.338, 6.125], [-13.454, -2.676, 7.607], [-4.586, -2.676, 7.607], [-9.021, -0.822, 7.606], [-9.021, 6.175, 7.606], [-11.232, -2.039, 7.647], [-11.232, 4.958, 7.647], [-15.668, -1.458, 7.648], [-6.799, -1.458, 7.648], [-8.898, -3.11, 7.784], [-8.898, 3.887, 7.784], [-13.333, -0.388, 7.783], [-4.464, -0.388, 7.783], [-6.468, 3.054, 8.124], [-6.468, -3.942, 8.124], [-2.033, 0.445, 8.124], [-10.902, 0.445, 8.124], [-8.604, 1.446, 8.273], [-8.604, -5.551, 8.273], [-4.169, 2.053, 8.274], [-13.038, 2.053, 8.274], [-6.369, 0.784, 8.234], [-15.237, 0.784, 8.234], [-10.803, -4.281, 8.233], [-10.803, 2.716, 8.233], [-7.666, 4.295, 9.642], [-7.666, -2.701, 9.642], [-12.101, -0.797, 9.642], [-3.232, -0.797, 9.642], [-14.315, -2.051, 9.647], [-5.446, -2.051, 9.647], [-9.88, -1.447, 9.647], [-9.88, 5.55, 9.647], [-12.0, -3.079, 9.795], [-12.0, 3.918, 9.795], [-16.434, -0.419, 9.795], [-7.565, -0.419, 9.795], [-9.549, -3.917, 10.133], [-9.557, 3.06, 10.145], [-5.133, 0.418, 10.139], [-13.97, 0.424, 10.152], [-2.832, 1.428, 10.312], [-11.635, 1.448, 10.294], [-7.235, 2.063, 10.32], [-7.215, -4.945, 10.268], [-9.458, -6.211, 10.324], [-9.407, 0.799, 10.366], [-4.995, 2.692, 10.34], [-13.869, 2.704, 10.335], [-15.187, -0.817, 11.653], [-6.304, -0.806, 11.722], [-10.731, -2.675, 11.704], [-10.734, 4.304, 11.68], [-12.95, -1.447, 11.706], [-4.046, -1.429, 11.643], [-8.504, 4.921, 11.619], [-8.458, -2.02, 11.619], [-6.177, 3.909, 11.87], [-6.126, -3.056, 11.907], [-10.61, -0.414, 11.868], [-1.708, -0.438, 11.954], [-12.628, -3.88, 12.268], [-12.621, 3.115, 12.178], [-8.2, 0.372, 12.286], [-17.094, 0.365, 12.196], [-10.347, -4.947, 12.248], [-10.325, 2.099, 12.372], [-5.86, 1.421, 12.329], [-14.821, 1.381, 12.323], [-3.601, 0.81, 12.426], [-12.579, 0.778, 12.274], [-8.046, 2.677, 12.4], [-8.062, -4.29, 12.266], [-9.469, -0.781, 14.03], [-9.404, 6.281, 14.091], [-13.844, -2.691, 13.841], [-4.893, -2.785, 14.026], [-7.219, 5.504, 13.608], [-7.215, -1.569, 13.78], [-11.598, -1.915, 13.784], [-2.752, -1.997, 13.678], [-9.295, -2.999, 13.656], [-9.297, 4.047, 13.765], [-13.753, -0.442, 13.952], [-4.86, -0.531, 13.782], [-6.921, 3.213, 14.318], [-6.782, -4.033, 14.116], [-2.511, 0.428, 14.397], [-11.307, 0.531, 14.092], [-4.615, 1.962, 14.413], [-13.348, 1.954, 14.145], [-8.982, -5.347, 14.168], [-8.871, 1.555, 14.366], [-11.187, -4.121, 14.206], [-11.045, 2.888, 14.566], [-6.745, 0.586, 14.298], [-15.86, 0.622, 14.441], [-10.555, 1.315, 16.297], [-12.753, 3.088, 16.224], [-14.383, 0.895, 16.2], [-16.093, -1.316, 16.13], [-17.731, -3.541, 16.198], [-14.958, 4.769, 16.06], [-16.702, 2.591, 16.25], [-18.29, 0.384, 16.242], [-19.917, -1.755, 16.115], [-17.199, 6.546, 16.07], [-18.924, 4.372, 16.068], [-20.56, 2.145, 16.294], [-22.181, 0.021, 16.21], [-12.215, -0.844, 16.13], [-22.764, 3.925, 16.176], [-24.4, 1.724, 16.276], [-8.595, 1.491, 18.048], [-10.819, 3.307, 18.039], [-12.467, 1.063, 18.07], [-14.135, -1.106, 17.996], [-15.829, -3.247, 18.057], [-13.062, 5.039, 17.996], [-14.744, 2.854, 18.029], [-16.36, 0.642, 18.028], [-17.993, -1.58, 18.022], [-15.237, 6.722, 18.019], [-16.96, 4.592, 17.983], [-18.621, 2.45, 18.034], [-20.235, 0.144, 18.038], [-19.141, 6.288, 18.027], [-20.813, 4.171, 17.997], [-22.505, 1.955, 18.069], [-10.551, 1.301, 19.902], [-12.768, 3.05, 19.902], [-14.431, 0.864, 19.902], [-16.094, -1.323, 19.902], [-17.757, -3.509, 19.902], [-14.985, 4.799, 19.902], [-16.648, 2.613, 19.902], [-18.311, 0.426, 19.902], [-19.974, -1.76, 19.902], [-17.202, 6.548, 19.902], [-18.865, 4.362, 19.902], [-20.528, 2.176, 19.902], [-22.191, -0.011, 19.902], [-12.214, -0.886, 19.902], [-22.745, 3.925, 19.902], [-24.408, 1.738, 19.902], [-8.611, 1.52, 21.819], [-10.828, 3.269, 21.819], [-12.491, 1.082, 21.819], [-14.154, -1.104, 21.819], [-15.817, -3.291, 21.819], [-13.045, 5.018, 21.819], [-14.708, 2.831, 21.819], [-16.371, 0.645, 21.819], [-18.034, -1.542, 21.819], [-15.262, 6.767, 21.819], [-16.925, 4.581, 21.819], [-18.588, 2.394, 21.819], [-20.251, 0.208, 21.819], [-19.142, 6.33, 21.819], [-20.805, 4.143, 21.819], [-22.468, 1.957, 21.819]]}, "notes_on_the_results": {"warnings": ["The ceramic itself would cleave for less than the work of adhesion, at 4.37 J/m².", "By PET-MAD's energies of known phases, these two would react, by 0.04 eV an atom. This is their contact before any new phase has grown."]}, "run_times": ["search of a film's placings with PET-MAD (184 atoms): 210 s on 16 vCPUs (AMD EPYC).", "r²SCAN+rVV10 relaxation of a slab (184 atoms): 321 s on 60 vCPUs (AMD EPYC).", "r²SCAN+rVV10 relaxation of a slab, 4 runs (64 to 120 atoms): 40 to 862 s each on 16 vCPUs (AMD EPYC)."]}